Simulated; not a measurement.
{"formula": "BaAu2SnSb", "space_group": "I-4m2", "property": "plasma frequency and Fermi velocity", "method": {"name": "r²SCAN+rVV10", "program": "The DFT code and BoltzTraP2 26.3.1", "known_error": "In our tests on 28 metals, its plasma frequencies missed the measured ones by 13% in the median and were mostly too high, most of all in the magnets Fe and FeSn, at 1.7 and 2.6 times the measured."}, "notes": ["BoltzTraP2 interpolated the bands from 918 irreducible k-points. The sums over the Fermi surface are at 300 K, without spin–orbit coupling. The plasma frequency is Drude's, unscreened. All electrons are taken to have one mean free path λ, which isn't calculated. Correlations that make electrons heavier are left out."], "structure": {"cell": {"a": 4.759, "c": 11.637}, "sites": [["Ba", "2a", 0, 0, 0], ["Au", "4e", 0, 0, 0.3827], ["Sn", "2c", 0, 0.5, 0.25], ["Sb", "2d", 0, 0.5, 0.75]], "relaxed_in": "r²SCAN+rVV10", "starting_structure": "a calculated one from the Alexandria database"}, "values": {"plasma_frequency_eV": 3.8, "rms_fermi_velocity_1e5_m_per_s": 6.47, "resistivity_times_mean_free_path_1e-16_ohm_m2": 23.8, "lowest_plasma_frequency_eV": 3.34, "highest_plasma_frequency_eV": 4.01, "resistivity_times_mean_free_path_along_best_axis_1e-16_ohm_m2": 21.2, "resistivity_times_mean_free_path_along_worst_axis_1e-16_ohm_m2": 31.7}, "ground_state": {"method": "r²SCAN+rVV10", "program": "dft", "energy_above_hull_meV_per_atom": 94, "magnetic_order": "none"}, "notes_on_the_results": {"notes": ["The plasma frequency is 4.01 eV in the ab plane and 3.34 along c, with a root mean square of 3.80. On their own k-mesh, these sums have 0.35 states per eV and atom at the Fermi level.", "The resistivity times λ is 21.2 × 10⁻¹⁶ Ω m² in the ab plane and 31.7 along c, with a harmonic mean of 23.8."]}, "run_times": {"this_property": ["r²SCAN+rVV10 single point with band energies, 2 runs (5 atoms, 400 k-points): 32 s (bands at 65 k-points) and 49 s (bands at 153 k-points) on 4 vCPUs (Intel Xeon).", "r²SCAN+rVV10 single point with band energies, 5 runs (5 atoms, 400 k-points): from 9 s (bands at 387 k-points) to 14 s (bands at 918 k-points) on 16 vCPUs (AMD EPYC), summing to 61 s.", "BoltzTraP2, band interpolation and Boltzmann transport, 4 runs (5 atoms, 4 bands): from 6 s (65 irreducible k-points) to 13 s (918 irreducible k-points) on 4 vCPUs (AMD EPYC), summing to 37 s.", "Together these used 24 vCPU-minutes."]}}